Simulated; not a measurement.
{"formula": "Ni7SnAs2", "space_group": "I4/mmm", "property": "magnetic ground state among collinear orders", "method": {"name": "r²SCAN", "program": "dft", "known_error": "On metals of V to Ni other than oxides and halides in our tests, it told rightly whether a magnet has a net moment or is an antiferromagnet in 82 of 96, made strong magnets' net moments 14% too large on average, and gave moments to 13 of 22 that have no magnetic order. Its competing phases and elements may have used any of our builds. Put on one zero, their energies agreed within 0.13 meV per atom in nine of ten, but about one magnetic run in fifty ended in another state."}, "notes": ["The moments are spins alone, and a site's is that within a sphere whose radius is about 0.4 of its atom's shortest bond.", "A label such as Ni2 counts that element's sites, in the structure's order.", "The values leave out spin–orbit coupling.", "Plain r²SCAN's moments in the antiferromagnetic metals that we tested were about right where the measured ones are large, but 1 to 2 μB too high where those are about 2 μB or less. Plain r²SCAN also gives moments, small or large, to many metals that have no magnetic order."], "caution": "Some of these results are doubtful; see the notes after them.", "structure": {"cell": {"a": 3.764, "c": 18.278}, "sites": [["Ni", "2a", 0, 0, 0], ["Ni", "4d", 0, 0.5, 0.25], ["Ni", "8g", 0, 0.5, 0.0992], ["Sn", "2b", 0, 0, 0.5], ["As", "4e", 0, 0, 0.1729]], "relaxed_in": "r²SCAN", "starting_structure": "a calculated one from the Alexandria database"}, "values": {"magnetic_order": "antiferromagnetic", "kind_of_order_is_decided_in_this_method": false, "net_moment_μB_per_formula_unit": 0.0, "site_moments_μB": {"Ni2": [0.16, -0.16], "Ni3": [0.12, -0.12]}, "list_of_orders": [{"order": "parallel spins", "energy_meV_per_magnetic_atom": 0}, {"order": "the ground state's order (spins opposed in all of the Ni2–Ni2 pairs at 9.14 Å)", "energy_meV_per_magnetic_atom": 0.1}, {"order": "no moments", "energy_meV_per_magnetic_atom": 1.4}]}, "ground_state": {"method": "r²SCAN", "program": "dft", "energy_above_hull_meV_per_atom": 14}, "notes_on_the_results": {"notes": ["By their coarse meshes of k-points, the list's energies can be several meV off.", "The magnetic order is undecided, since the lowest states are too close to rank with confidence. One of them has a net moment of 0.6 μB per formula unit, and the values are for another. Spins are parallel out to 2.76 Å, and opposed in all of the Ni3–Ni3 pairs at 3.63 Å and in none of the Ni2–Ni2 pairs at 3.76 Å. The spins form (001) layers 2.8 to 3.6 Å apart, three up and three down. DFT often gives a metal weak moments that the real one lacks, so this one's may not be real.", "This is the lowest state found from nine collinear starts. The list's distances and energies, per magnetic atom, are from rougher runs with fewer k-points, on the structure relaxed from parallel spins. With the full k-points, and relaxed only where that promised a gain, this state lies 0.2 meV per magnetic atom below parallel spins. Relaxing this order promised next to no gain, so its structure is the one to which the parallel start relaxed. The atoms that count as magnetic here are 6/7 of the Ni."]}}